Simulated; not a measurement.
{"formula": "Ba2CuTeO6", "space_group": "C2/m", "property": "relaxed structure and ground state", "method": {"name": "optB88-vdW", "program": "VASP 6.6.1", "in_general": "The crystal is relaxed with density functional theory in VASP, a plane-wave PAW code, using optB88-vdW, a nonlocal van der Waals functional, with spin. DFT starts from a learned potential's guess (PET-MAD or PET-OMat) where that lies near the starting structure, and from the starting structure too where the guess goes far. A few collinear magnetic orders are tried wherever a moment survives, and the relaxation keeps the starting symmetry unless such an order lowers it. All this is at 0 K, for perfectly ordered crystals, without zero-point energy, spin–orbit coupling or a Hubbard U. VASP gives the energies, forces and stresses, and our own optimiser moves the atoms and the cell, with the stress corrected for the finite cutoff."}, "values": {"volume_Å3_per_atom": 14.57, "density_g_per_cm3": 6.4, "formation_energy_eV_per_atom": -2.006, "band_gap_eV": 0.7, "least_direct_gap_eV": 0.77, "magnetic_order": "antiferromagnetic", "net_spin_moment_μB_per_formula_unit": 0.0, "largest_atomic_spin_moment_μB": 0.52}, "structure": {"cell": {"a": 10.392, "b": 5.739, "c": 10.232, "beta": 107.19}, "sites": [["Ba", "4i", 0.1308, 0, 0.3847], ["Ba", "4i", 0.2855, 0, 0.8523], ["Cu", "4i", 0.405, 0, 0.2134], ["Te", "2a", 0, 0, 0], ["Te", "2d", 0, 0.5, 0.5], ["O", "4i", 0.1696, 0, 0.1448], ["O", "4i", 0.3605, 0, 0.593], ["O", "8j", 0.077, 0.2445, 0.9076], ["O", "8j", 0.1, 0.2687, 0.6335]], "relaxed_in": "optB88-vdW", "starting_structure": "a calculated one from the Open Quantum Materials Database", "before_relaxation": {"space_group": "C2/m", "cell": {"a": 10.242, "b": 5.714, "c": 10.159, "beta": 108.12}, "sites": [["Ba", "4i", 0.1287, 0, 0.3735], ["Ba", "4i", 0.2848, 0, 0.8555], ["Cu", "4i", 0.4066, 0, 0.2169], ["Te", "2a", 0, 0, 0], ["Te", "2d", 0, 0.5, 0.5], ["O", "4i", 0.1859, 0, 0.1251], ["O", "4i", 0.3626, 0, 0.5949], ["O", "8j", 0.0502, 0.2431, 0.8876], ["O", "8j", 0.1046, 0.2678, 0.6326]]}}, "notes_on_the_results": {"notes": ["Relaxed Ba₂CuTeO₆: space group C2/m, 20 atoms in the primitive cell, 14.57 Å³ per atom, 6.40 g/cm³", "Neighbours: Ba1 has 10 O at 2.60 to 3.15 Å [2 more O at 3.43 Å]. Ba2 has 11 O at 2.78 to 3.26 Å [1 more O at 3.54 Å]. Cu has 6 O (4 at 1.96 to 2.07, 1 at 2.34 and 1 at 2.65 Å) [CuO₆ octahedron, uneven bonds, angles 70 to 104°]. Te1 and Te2 have 6 O at 1.94 to 1.99 Å [TeO₆ octahedron, angles 85 to 95°]. O1 has 1 Te at 1.94 Å, 1 Cu at 2.34 Å and 3 Ba (1 at 2.60 and 2 at 2.91 Å). O2 has 1 Te at 1.95 Å, 1 Cu at 2.65 Å and 4 Ba (1 at 2.69, 2 at 2.88 and 1 at 2.98 Å). O3 has 1 Cu at 1.96 Å, 1 Te at 1.99 Å (Cu–O–Te 163°) and 3 Ba (1 at 2.78, 1 at 2.86 and 1 at 3.26 Å). O4 has 1 Te at 1.97 Å, 1 Cu at 2.07 Å (Te–O–Cu 88°) and 4 Ba at 2.81 to 3.15 Å. The shortest Cu–Te distance is 2.80 Å, Ba–Cu 3.44 Å and Ba–Te 3.52 Å.", "DFT ends in this structure both from the starting structure and from a learned potential's guess.", "Formation energy: −2.006 eV per atom, from bcc Ba (space group Im-3m), fcc Cu (space group Fm-3m), trigonal Te (space group P3_121) and O₂ molecules.", "Magnetism: antiferromagnetic, with no net moment. Spins are opposed in all of the Cu–Cu pairs at 5.30 Å and in half at 5.42 Å. The spins form (110) layers 0.9 to 4.0 Å apart, two up and two down. The moments within atomic spheres, whose radii are about 0.4 of each atom's shortest bond and so grow with it, are Cu ±0.52, O3 ±0.04, O4 ±0.09 μB.", "This is the lowest state found from 13 collinear starts. On the structure relaxed from parallel spins, rougher runs with fewer k-points give the states these energies in meV per Cu, by the share of Cu–Cu pairs that are opposed: this order (all at 5.29 Å, half at 5.42 Å and all at 5.60 Å), −28; none at 5.29 Å, half at 5.42 Å and all at 5.60 Å, −19.9; all at 5.29 Å, half at 5.42 Å and none at 5.60 Å, −18.6; none at 5.29 Å, half at 5.42 Å and none at 5.60 Å, −15.5; parallel, 0. With each relaxed and with the full k-points, this state lies 29 meV per Cu below parallel spins. The list leaves out further states, from −11.3 up.", "Band gap (optB88-vdW): 0.70 eV, indirect. The least direct gap is 0.77 eV. That is in the zone of the magnetic cell, which is twice as large as the crystal's primitive cell and folds its bands."]}, "run_times": {"this_calculation": ["VASP, optB88-vdW single point, 19 runs: from 42 s (20 atoms, 32 k-points, light settings) to 16 min (40 atoms, 40 k-points, spin-polarised) on 32 vCPUs, summing to 92 min.", "The learned potential PET-OMat, finite-difference Hessian to precondition DFT's relaxation, 3 runs: from 13 s to 15 s (both of those: 20 atoms) on 4 vCPUs, summing to 42 s.", "VASP, optB88-vdW relaxation, 3 runs (spin-polarised): from 11 min (20 atoms, 24 k-points, 9 steps) to 22 min (20 atoms, 32 k-points, 10 steps) on 32 vCPUs (AMD EPYC), summing to 47 min.", "VASP, optB88-vdW single point with band energies (40 atoms, 40 k-points, bands at 159 k-points, spin-polarised): 68 min on 32 vCPUs (AMD EPYC).", "Together these used 111 vCPU-hours."]}}